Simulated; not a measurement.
{"formula": "Ra3NpO6", "space_group": "C2/m", "property": "magnetic ground state among collinear orders", "method": {"name": "r²SCAN", "program": "dft", "known_error": "On compounds of Ce, Yb and the actinides in our tests, it told rightly whether a magnet has a net moment or is an antiferromagnet in 29 of 41, and gave moments to 30 of 43 that have no magnetic order."}, "notes": ["The moments are spins alone, and a site's is that within a sphere whose radius is about 0.4 of its atom's shortest bond.", "A label such as O1 counts that element's sites, in the structure's order.", "The values with spin–orbit coupling rest on a further run, with no atom moved and the spins started along c. All the others leave it out. A small change in an actinide's spin doesn't show that the coupling matters little.", "Nearly all the compounds of Ra from which the hull is built are copies of like elements' compounds, so a missing competing phase is likelier than usual.", "A partly filled 5f shell has several states in r²SCAN, and a calculation can end in one that is up to 0.1 eV per atom above the lowest, with another gap and another ranking of the magnetic orders.", "The moments on neptunium are the spins alone, without the orbital moment, which opposes the spin and is usually as large or larger. The real moments on neptunium, and their order, may be quite different, or they may vanish.", "r²SCAN puts the filled 5f levels of neptunium too high and the empty ones too low, so the real gap may be much wider than r²SCAN's, as it was by 1.5 to 2 eV in our tests of three dioxides.", "With spin–orbit coupling a gap in r²SCAN is usually too narrow, so it needn't be nearer the real one than the gap without."], "caution": "Some of these results are doubtful; see the notes after them.", "structure": {"cell": {"a": 11.095, "b": 6.419, "c": 6.614, "beta": 123.89}, "sites": [["Ra", "2a", 0, 0, 0], ["Ra", "4i", 0.2448, 0, 0.7281], ["Np", "2d", 0, 0.5, 0.5], ["O", "4i", 0.2914, 0, 0.1877], ["O", "8j", 0.0634, 0.2736, 0.3518]], "relaxed_in": "r²SCAN", "starting_structure": "a guess, made by putting other elements into another crystal's structure, with its cell estimated from like compounds, by learned potentials and a fit to DFT's volumes"}, "values": {"magnetic_order": "antiferromagnetic", "kind_of_order_is_decided_in_this_method": true, "net_moment_μB_per_formula_unit": 0.0, "site_moments_μB": {"Np": [1.04, -1.04], "O1": [0.05, -0.05], "O2": [0.04, -0.04]}, "with_spin_orbit": {"sizes_of_spin_moments_μB": {"Np": 0.96}}, "without_it_on_the_same_k_points": {"sizes_of_spin_moments_μB": {"Np": 1.04}}, "list_of_orders": [{"order": "the ground state's order (spins opposed in none of the Np–Np pairs at 6.41 Å and all at 6.62 Å)", "energy_meV_per_magnetic_atom": -0.5}, {"order": "spins opposed in 2/3 of the Np–Np pairs at 6.41 Å and 1/3 at 6.62 Å", "energy_meV_per_magnetic_atom": -0.5}, {"order": "parallel spins", "energy_meV_per_magnetic_atom": 0}, {"order": "spins opposed in 2/3 of the Np–Np pairs at 6.41 Å and 2/3 at 6.62 Å", "energy_meV_per_magnetic_atom": 0.0}]}, "ground_state": {"method": "r²SCAN", "program": "dft", "energy_above_hull_meV_per_atom": 0}, "notes_on_the_results": {"notes": ["By their coarse meshes of k-points, the list's energies can be several meV off.", "The lowest orders that were compared lie within 1 meV per magnetic atom of each other, so in this method the crystal would order only below about 10 K, if at all, unless other pairs of spins couple more strongly.", "Spins are parallel out to 6.41 Å, and opposed in all of the Np–Np pairs at 6.62 Å and in all at 9.22 Å. The spins form alternating (001) layers, 5.5 Å apart. With its spins parallel, the net moment is 1.00 μB per formula unit, which counts the spin outside the spheres too.", "This is the lowest state found from seven collinear starts. The list's distances and energies, per Np, are from rougher runs with fewer k-points, on the structure relaxed from parallel spins. With the full k-points, and relaxed only where that promised a gain, this state lies 0.5 meV per Np below parallel spins. Relaxing this order promised next to no gain, so its structure is the one to which the parallel start relaxed. The list leaves out the state without moments, which lies at +655."]}}